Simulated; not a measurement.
{"formula": "Na2Sb4O7", "space_group": "C2/c", "property": "point defect", "of": {"defect": "Cl on O's site", "site": ["O", "8f", 0.2067, 0.3158, 0.0422]}, "method": {"name": "r²SCAN supercell at one k-point, searched from several starting structures in PBEsol, corrected for its size, and set against HSE06's band edges", "program": "VASP 6.6.1, with our DFT code for the band edges and the permittivity, and pydefect 0.10.1 for the correction"}, "notes": ["The remaining notes are on the crystal's structure and ground state.", "The gap in r²SCAN is typically 20 to 30% too narrow, by our tests."], "caution": "Some of these results are doubtful; see the notes after them.", "values": {"host_band_gap_eV": 4.04, "stable_charges": [1, -1], "further_charges_may_be_stable": true, "transition_levels": [{"charges": "+1/-1", "above_valence_band_eV": 2.62, "below_conduction_band_eV": 1.42}], "formation_energy_with_fermi_level_at_valence_band_top_eV": {"+1": -0.92, "0": 2.12, "-1": 4.32}, "formation_energy_with_fermi_level_in_mid_gap_eV": 1.1, "growth_for_these_energies": {"favours_the_defect": "most", "chemical_potentials_from_elements_at_0_K_eV": {"Cl": -2.23, "O": -2.35}, "in_equilibrium_with": ["elemental Sb", "solid NaSb₅O₈ from the Materials Project", "solid NaCl from the Materials Project"]}, "capture_of_a_carrier": {"charge_before": -1, "captures": "hole", "zero_phonon_line_eV": 2.2, "relaxation_energy_eV": 0.88, "mean_phonon_energy_meV": 46, "huang_rhys_factor": 19.1, "classical_barrier_to_nonradiative_capture_eV": 0.5, "emission_peak_if_radiative_eV": 1.32, "emission_width_at_300_K_eV": 0.56}}, "structure": {"cell": {"a": 11.259, "b": 16.712, "c": 5.688, "beta": 117}, "sites": [["Na", "8f", 0.0801, 0.0931, 0.0731], ["Sb", "8f", 0.1421, 0.2453, 0.682], ["Sb", "8f", 0.214, 0.4318, 0.2758], ["O", "4e", 0, 0.8044, 0.25], ["O", "8f", 0.1357, 0.1357, 0.4932], ["O", "8f", 0.2067, 0.3158, 0.0422], ["O", "8f", 0.1935, 0.0131, 0.8996]], "relaxed_in": "r²SCAN", "starting_structure": "a measured one from the Crystallography Open Database"}, "ground_state": {"method": "r²SCAN", "program": "our DFT code", "energy_above_hull_meV_per_atom": 0, "magnetic_order": "none"}, "notes_on_the_results": {"notes": ["Charges from +1 to −3 were calculated, in a supercell of 52 atoms whose images lie 10.2 Å apart. There, at one mean-value k-point, away from Γ, VASP relaxed 21 defect structures with PBEsol, and then, with r²SCAN, the best at each charge that the defect held. A relaxation stops, often at its first step in the second functional, once it is predicted to gain under 4 meV more in the first or 8 meV in the second, and that gain is counted. One that runs out of steps may have up to 50 meV left. The size correction (after Kumagai and Oba) uses a static permittivity of 9 to 22 by axis. Of three sites it is on the one that is lowest at a charge of +1, by 0.74 and 1.16 eV in PBEsol. Its other charges were started only there, and on another site its levels may differ. Of the four sites that O has, only three were calculated.", "Aligned by the mean electrostatic potential, HSE06's valence-band top lies 0.45 eV below r²SCAN's, and its conduction-band bottom 0.24 eV above r²SCAN's, whose gap is 3.35 eV with the supercell's settings. These values leave out spin–orbit coupling, which hardly changes the ground state's gap. Unless it is said below, a deep level stays put while those edges move, so its depth changes by that edge's shift.", "The level (+1/−1) takes more than one electron at once (negative U), and there the charge 0 lies 0.42 eV higher.", "At a charge of +1, it has 4 Sb at 2.80 to 3.41 Å and 4 O at 3.08 to 3.31 Å, where O had 3 Sb at 1.99 to 2.33 Å and 3 O at 2.54 to 3.03 Å (of which 1 Sb is now 4.28 Å away), and lies 2.3 Å off the site, and one O atom has moved 1.4 Å towards the defect's site. At a charge of −1, it has 5 Sb at 2.88 to 3.39 Å and 2 O at 3.12 to 3.16 Å, where O had 3 Sb at 1.99 to 2.33 Å and 1 O at 3.03 Å (of which 1 Sb is now 4.23 Å away), and lies 2.3 Å off the site. At a charge of −3, it has 4 Sb at 2.83 to 3.37 Å and 3 O at 2.95 to 3.43 Å, where O had 3 Sb at 1.99 to 2.33 Å and 1 O at 3.03 Å (of which 2 Sb are now 3.59 to 4.18 Å away), and lies 2.7 Å off the site, and 2 O atoms have moved 0.7 to 0.9 Å away from the defect's site.", "At a charge of −1 the defect can capture a hole from the valence-band top, which frees 2.20 eV. The atoms then move, by 4.1 amu^½ Å in mass-weighted distance, and give 0.88 eV to phonons, so the emission peaks at 1.32 eV. Of that relaxation, 0.37 eV is the correction for the cell's size, mostly for the ions' polarisation beyond it. The motion and its forces are only those within the cell. By the forces that set off that motion, the phonons' mean energy is 46 meV, and so the Huang–Rhys factor is 19. That makes the band 0.47 eV wide at half its height in the cold, and 0.56 eV at 300 K. The two states' parabolas cross 0.50 eV up, which is the classical barrier to capture without light. Any error in HSE06's gap passes into these energies. This capture is at the level (0/−1), 2.20 eV above the valence-band top and 1.84 eV below the conduction-band bottom. That isn't among the levels above, since the state at a charge of 0 misses being stable by 0.42 eV where it comes nearest. In that state, with one unpaired electron and 48% of the atoms' spin on one Sb, it has 5 Sb at 2.84 to 3.42 Å and 3 O at 3.11 to 3.41 Å, where O had 3 Sb at 1.99 to 2.33 Å and 2 O at 2.95 to 3.03 Å (of which 1 Sb is now 4.25 Å away), and lies 2.2 Å off the site. Stiff modes rule the phonons' mean energy, so the Huang–Rhys factor is a lower bound. The hole is taken from its band's edge, though by this method it first traps itself in this crystal, by 0.67 eV, which would lower the zero-phonon line by as much. In our tests in GaN, this method's emission peaks were 0.15 to 0.9 eV too low.", "At a charge of −3, but for the move of the conduction-band bottom to HSE06's, electrons are bound hardly more deeply than in the perfect crystal, if at all, and may lie on the host. So that charge isn't counted. Whether a charge more negative than −1 is stable isn't known, since that turns on an energy that this method can't give.", "These numbers aren't settled, and are only for information. With the Fermi level at the valence-band top, the formation energy came out at 8.22 eV at a charge of −2 and 12.06 eV at −3. Counted from the valence-band top, the runs put the level (−1/−3) at 3.87 eV.", "Cl₂ and O₂ are taken as no richer than at 1000 K and 1 bar, and all else is at 0 K. With the Fermi level less than 0.92 eV above the valence-band top its energy is below zero, so it would form until it had pushed the Fermi level back. The supercell's shape and volume were held, and the strain around this Cl reaches its images, so the formation energies may be too high or too low.", "At a charge of +1, −1 and −3 it has moved so far that it is really an interstitial beside a vacancy. Only the nearest neighbours are listed, so longer bonds may be left out. HSE06 often makes so wide a gap too narrow, by a few tenths of an eV or, in the widest, by over 2 eV, so levels may lie further from one edge or both than is given, and one just inside the true gap may be missed. The edges' error also passes into the formation energies of charged states, and of those with a shallow or localised carrier."], "on_the_method": {"known_error": "Twenty donors' levels were 0.15 eV from measured ones on average, but the seven deeper than 0.1 eV were 0.4 off and the worst 1.4; formation energies were 0.5 eV off for Schottky and Frenkel pairs, nearly all in halides, and a like calculation of neutral oxygen vacancies was 0.8 eV off."}}, "run_times": {"this_property": ["Our DFT code, r²SCAN single point (26 atoms, 24 k-points): 17 s on 4 vCPUs (Intel Xeon).", "Our DFT code, HSE06 single point with band energies (26 atoms, 18 k-points, bands at 3 k-points): 2.5 min on 16 vCPUs (Intel Xeon).", "Our DFT code, r²SCAN single point with band energies (26 atoms, 45 k-points, bands at 4 k-points): 13 s on 16 vCPUs (Intel Xeon).", "Our DFT code, r²SCAN DFPT Γ-point phonons, permittivity and Born charges with their ground state (26 atoms, 24 k-points, further k-points of its own for the field's response): 2.4 min on 16 vCPUs (Intel Xeon).", "pydefect, finite-size charge corrections, 23 runs: 1 to 3 s each on 4 vCPUs (AMD EPYC), summing to 47 s.", "Its runs, timed or not, include those on the perfect crystal, and any on an element, but not those behind its hull of competing phases."]}}